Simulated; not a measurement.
{"formula": "Na2Ni(CN)4·3H2O", "space_group": "P-1", "property": "relaxed structure and formation energy", "method": {"name": "r²SCAN+rVV10", "program": "dft", "known_error": "On molecular and organic crystals with hydrogen in our tests, none with a Hubbard U, it put 14 formation energies 0.1 eV per atom below their measured enthalpies, and made volumes 5% too small, on average. Its competing phases and elements may have used any of our builds. Put on one zero, their energies agreed within 0.13 meV per atom in nine of ten, but about one magnetic run in fifty ended in another state."}, "notes": ["The hull is built from a list of measured and predicted phases of these elements, in the same method. Most of those were relaxed by a learned potential and then loosely by DFT, which in a few left the potential's cell as it was.", "In our tests the cohesive energies of 22 transition metals missed by 0.4 eV per atom on average, and a compound carries its elements' errors in proportion.", "The formation energy leaves out zero-point energy, which matters with so much hydrogen.", "A label such as Na1 counts that element's sites, in the structure's order.", "Our list of phases has no other structure of this formula, so none was compared.", "The gap in r²SCAN+rVV10 is typically 20 to 30% too narrow, by our tests."], "caution": "Some of these results are doubtful; see the notes after them.", "structure": {"cell": {"a": 7.03, "b": 8.769, "c": 15.044, "alpha": 89.44, "beta": 87.59, "gamma": 83.23}, "sites": [["Na", "1a", 0, 0, 0], ["Na", "1g", 0, 0.5, 0.5], ["Na", "2i", 0.2362, 0.0691, 0.1942], ["Na", "2i", 0.3171, 0.4227, 0.311], ["Na", "2i", 0.4544, 0.2571, 0.7564], ["Ni", "2i", 0.2464, 0.511, 0.9877], ["Ni", "2i", 0.2483, 0.9902, 0.5165], ["C", "2i", 0.1929, 0.465, 0.8734], ["C", "2i", 0.2137, 0.316, 0.0241], ["C", "2i", 0.2202, 0.7932, 0.5502], ["C", "2i", 0.2384, 0.0437, 0.634], ["C", "2i", 0.2744, 0.1876, 0.4824], ["C", "2i", 0.2631, 0.9343, 0.3996], ["C", "2i", 0.2781, 0.7093, 0.9565], ["C", "2i", 0.3009, 0.5531, 0.1018], ["O", "2i", 0.033, 0.8896, 0.1438], ["O", "2i", 0.0544, 0.6108, 0.3564], ["O", "2i", 0.0567, 0.2796, 0.2648], ["O", "2i", 0.4619, 0.4194, 0.6312], ["O", "2i", 0.4992, 0.2111, 0.2393], ["O", "2i", 0.4961, 0.9077, 0.1196], ["N", "2i", 0.16, 0.4358, 0.8006], ["N", "2i", 0.1923, 0.1936, 0.0499], ["N", "2i", 0.2005, 0.6686, 0.5732], ["N", "2i", 0.2369, 0.0717, 0.7095], ["N", "2i", 0.2869, 0.3132, 0.4594], ["N", "2i", 0.2993, 0.8364, 0.9394], ["N", "2i", 0.2767, 0.8968, 0.3253], ["N", "2i", 0.3331, 0.582, 0.1746], ["H", "2i", 0.0165, 0.6435, 0.7709], ["H", "2i", 0.0222, 0.7244, 0.6809], ["H", "2i", 0.0334, 0.3928, 0.6918], ["H", "2i", 0.0735, 0.1024, 0.812], ["H", "2i", 0.095, 0.7859, 0.1508], ["H", "2i", 0.1025, 0.7095, 0.3495], ["H", "2i", 0.3567, 0.497, 0.6161], ["H", "2i", 0.4168, 0.0197, 0.9012], ["H", "2i", 0.4145, 0.8671, 0.7322], ["H", "2i", 0.4356, 0.7729, 0.8175], ["H", "2i", 0.4554, 0.8652, 0.0654], ["H", "2i", 0.5074, 0.6337, 0.4244]], "relaxed_in": "r²SCAN+rVV10", "before_relaxation": {"source": "a measured one from the Crystallography Open Database", "space_group": "P-1", "cell": {"a": 7.392, "b": 8.895, "c": 15.115, "alpha": 89.12, "beta": 87.46, "gamma": 84.54}, "sites": [["Na", "1a", 0, 0, 0], ["Na", "1g", 0, 0.5, 0.5], ["Na", "2i", 0.2444, 0.0668, 0.1918], ["Na", "2i", 0.3106, 0.4258, 0.311], ["Na", "2i", 0.4505, 0.2578, 0.7562], ["Ni", "2i", 0.2461, 0.5123, 0.9868], ["Ni", "2i", 0.2503, 0.9874, 0.5169], ["C", "2i", 0.1913, 0.4669, 0.8719], ["C", "2i", 0.2148, 0.3161, 0.0229], ["C", "2i", 0.2269, 0.7885, 0.5499], ["C", "2i", 0.2355, 0.042, 0.6351], ["C", "2i", 0.2656, 0.1865, 0.4823], ["C", "2i", 0.2719, 0.9331, 0.3987], ["C", "2i", 0.274, 0.7116, 0.9544], ["C", "2i", 0.3053, 0.5539, 0.1011], ["O", "2i", 0.0367, 0.8922, 0.1444], ["O", "2i", 0.0572, 0.6086, 0.3549], ["O", "2i", 0.0634, 0.2719, 0.2619], ["O", "2i", 0.4699, 0.421, 0.6302], ["O", "2i", 0.4922, 0.2171, 0.2431], ["O", "2i", 0.4974, 0.9098, 0.1201], ["N", "2i", 0.1611, 0.4372, 0.8001], ["N", "2i", 0.1941, 0.1946, 0.0472], ["N", "2i", 0.2077, 0.6643, 0.571], ["N", "2i", 0.2316, 0.0739, 0.7097], ["N", "2i", 0.2688, 0.311, 0.4587], ["N", "2i", 0.2905, 0.8365, 0.9366], ["N", "2i", 0.2906, 0.8988, 0.325], ["N", "2i", 0.3423, 0.5809, 0.1724], ["H", "2i", 0.02, 0.67, 0.78], ["H", "2i", 0.02, 0.75, 0.69], ["H", "2i", 0.04, 0.4, 0.689], ["H", "2i", 0.07, 0.1, 0.813], ["H", "2i", 0.08, 0.78, 0.15], ["H", "2i", 0.1, 0.71, 0.351], ["H", "2i", 0.37, 0.5, 0.616], ["H", "2i", 0.41, 0.02, 0.901], ["H", "2i", 0.42, 0.84, 0.72], ["H", "2i", 0.43, 0.75, 0.81], ["H", "2i", 0.46, 0.86, 0.067], ["H", "2i", 0.49, 0.63, 0.42]]}}, "values": {"formation_energy_eV_per_atom": -0.565, "energy_above_hull_meV_per_atom": 172, "cohesive_energy_eV_per_atom": 4.55, "band_gap_eV": 2.27, "gap_is_direct": true, "least_direct_gap_eV": 2.27, "density_g_per_cm3": 1.9, "volume_Å3_per_atom": 11.5, "magnetic_order": "none", "dimensions_of_bonding": 3, "is_polar": false, "nearest_neighbours_Å": {"O–H": 0.97, "C–N": 1.16, "Ni–C": 1.83, "Na–O": 2.35}, "neighbours": {"Na1, Na2 and Na5": "2 O at 2.35 to 2.39 Å and 4 N at 2.43 to 2.54 Å [NaO₂N₄ octahedron, angles 83 to 104°]", "Na3 and Na4": "4 O at 2.35 to 2.47 Å and 2 N at 2.43 to 2.48 Å [NaO₄N₂ octahedron, angles 80 to 111°]", "Ni1 and Ni2": "4 C at 1.83 Å [NiC₄ square]", "C1, C2, C3, C4, C5, C6, C7 and C8": "1 N at 1.16 to 1.17 Å and 1 Ni at 1.83 Å (N–C–Ni 177 to 180°)", "O1, O2, O3, O4, O5 and O6": "2 H at 0.97 to 0.98 Å (103 to 105° apart) and 2 Na at 2.35 to 2.47 Å (Na–O–Na 93 to 100°)", "N1, N3, N4 and N6": "1 C at 1.16 to 1.17 Å and 1 Na at 2.46 to 2.54 Å", "N2, N5, N7 and N8": "1 C at 1.16 Å and 2 Na at 2.43 to 2.50 Å", "H1, H2, H6, H9 and H10": "1 O at 0.97 Å, facing 1 N at 2.03 to 2.18 Å (O–H···N 156 to 166°)", "H3, H4, H7 and H8": "1 O at 0.97 to 0.98 Å, facing 1 N at 1.88 to 1.96 Å (O–H···N 166 to 167°)", "H5, H11 and H12": "1 O at 0.97 Å, facing 1 N at 2.26 to 2.40 Å (O–H···N 130 to 162°)"}, "shortest_distances_of_other_pairs_Å": {"Na–Na": 3.48, "Ni–Ni": 3.5}, "lowest_mixture_of_other_formulas": [{"formula": "NaCON", "space_group": "R-3c", "share_of_atoms": 0.4, "formation_energy_eV_per_atom": -1.156, "structure_is_from": "our own calculations"}, {"formula": "NH4CH2O2N", "space_group": "Ibam", "share_of_atoms": 0.275, "formation_energy_eV_per_atom": -0.731, "structure_is_from": "the Materials Project"}, {"formula": "NH3", "space_group": "P2_13", "share_of_atoms": 0.2, "formation_energy_eV_per_atom": -0.365, "structure_is_from": "the Materials Project"}, {"formula": "C", "share_of_atoms": 0.075}, {"formula": "Ni", "share_of_atoms": 0.05}], "energy_above_that_mixture_meV_per_atom": 172}, "measured": ["Measured at 295 K: a = 7.392 Å, b = 8.895 Å, c = 15.115 Å, α = 89.12°, β = 87.46° and γ = 84.54° (Ptasiewicz-Bak et al., Acta Crystallographica B, 1998; COD 2002899). The relaxed volume is 6.9% smaller. In the measured cell, the relaxed fractional coordinates put every atom but H within 0.14 Å of its measured place, and every H within 0.31 Å. A measured place of H is often rough, above all where it was found with X-rays, which hardly see H and put it too near the atom that it is bonded to.", "Measured: volume 12.35 Å³/atom (295 K, diffraction).", "Measured: volume 12.15 Å³/atom (100 K, diffraction)."], "notes_on_the_results": {"notes": ["DFT reaches this structure both by itself and after a learned potential has taken the relaxation's first steps. No distortion of lower symmetry was looked for, except any that an order of spins or orbitals brings, so the crystal may be unstable against one.", "Its volume ends 7% smaller than in the measured structure from which it began.", "Through their 2 O and 4 N, Na1, Na2 and Na5 each share edges with 2 Na. Through their 4 O and 2 N, Na3 and Na4 each share edges with 3 Na. That count leaves out Ni and C.", "The formation energy is relative to bcc Na, ferromagnetic fcc Ni, graphite, O₂ molecules, N₂ molecules and H₂ molecules.", "The relaxed crystal is itself among the listed phases, one from the Materials Project, and the Materials Project or the COD lists a sample in its space group.", "No moments survive from a start with parallel spins.", "The band gap is direct, at Γ. The valence bands are as high at the zone-boundary point k = (0, 0.5, 0), to within 0.01 eV. Here k is in the reciprocal axes of the conventional cell."]}, "run_times": {"relaxation_and_ground_state": ["The learned potential PET-OMat, first guess at the structure, which DFT may not use (80 atoms): 44 s on 4 vCPUs (Intel Xeon).", "r²SCAN+rVV10 single point, 3 runs (80 atoms): from 16 s (12 k-points, spin-polarised) to 31 s (48 k-points) on 16 vCPUs (AMD EPYC), summing to 69 s.", "r²SCAN+rVV10 relaxation, 3 runs (80 atoms): from 15 s (12 k-points, 2 steps) to 30 s (8 k-points, 6 steps) on 16 vCPUs (AMD EPYC), summing to 68 s.", "r²SCAN+rVV10 single point with band energies, 2 runs (80 atoms, 12 k-points): 28 s (bands at 29 k-points) and 47 s (bands at 61 k-points) on 16 vCPUs (AMD EPYC).", "Together these used 59 vCPU-minutes."]}}